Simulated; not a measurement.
{"formula": "Sr2MgGa", "space_group": "P4/mmm", "property": "relaxed structure and formation energy", "method": {"name": "r²SCAN", "program": "dft", "known_error": "On alloys and other crystals with few anions or none in our tests, it missed measured formation enthalpies by 0.05 eV per atom and volumes by 1.5% on average. Its competing phases and elements may have used any of our builds. Put on one zero, their energies agreed within 0.13 meV per atom in nine of ten, but about one magnetic run in fifty ended in another state."}, "notes": ["A learned potential took the relaxation's first steps, and DFT finished it. No distortion of lower symmetry was looked for, except any that an order of spins or orbitals brings, so the crystal may be unstable against one.", "The hull is built from a list of measured and predicted phases of these elements, in the same method. Most of those were relaxed by a learned potential and then loosely by DFT, which in a few left the potential's cell as it was.", "The states at the Fermi level are averaged over about 0.1 eV.", "The formation energy is relative to fcc Sr (ferromagnetic in r²SCAN, unlike the real metal; the moments lower that metal by about 8 meV per Sr atom), hcp Mg and α-Ga."], "caution": "Some of these results are doubtful; see the notes after them.", "values": {"formation_energy_eV_per_atom": -0.229, "energy_above_hull_meV_per_atom": 70, "cohesive_energy_eV_per_atom": 2.26, "band_gap_eV": 0.0, "states_at_fermi_level_per_eV_per_atom": 0.66, "unenhanced_sommerfeld_coefficient_mJ_per_K2_per_mol_of_atoms": 1.56, "density_g_per_cm3": 3.42, "volume_Å3_per_atom": 32.72, "magnetic_order": "none", "dimensions_of_bonding": 3, "is_polar": false, "nearest_neighbours_Å": {"Sr–Ga": 3.36, "Sr–Mg": 3.64}, "neighbours": {"Sr": "4 Ga at 3.36 Å, 4 Mg at 3.64 Å and 5 Sr (1 at 3.74 and 4 at 3.94 Å)", "Mg": "8 Sr at 3.64 Å", "Ga": "8 Sr at 3.36 Å [cube]"}, "shortest_distances_of_other_pairs_Å": {"Mg–Mg": 3.94, "Ga–Ga": 3.94}, "lowest_mixture_of_other_formulas": [{"formula": "Sr8Ga7", "space_group": "P2_13", "share_of_atoms": 0.536, "formation_energy_eV_per_atom": -0.481, "structure_is_from": "the Materials Project"}, {"formula": "SrMg2", "space_group": "P6_3/mmc", "share_of_atoms": 0.375, "formation_energy_eV_per_atom": -0.111, "structure_is_from": "the Materials Project"}, {"formula": "Sr", "share_of_atoms": 0.089}], "energy_above_that_mixture_meV_per_atom": 70}, "structure": {"cell": {"a": 3.943, "c": 8.42}, "sites": [["Sr", "2g", 0, 0, 0.2781], ["Mg", "1c", 0.5, 0.5, 0], ["Ga", "1d", 0.5, 0.5, 0.5]], "relaxed_in": "r²SCAN", "before_relaxation": {"source": "a calculated one from the Alexandria database", "space_group": "P4/mmm", "cell": {"a": 3.986, "c": 8.295}, "sites": [["Sr", "2g", 0, 0, 0.2757], ["Mg", "1c", 0.5, 0.5, 0], ["Ga", "1d", 0.5, 0.5, 0.5]]}}, "notes_on_the_results": {"notes": ["Learned potentials relaxed some other structures of this formula and put them higher, and DFT didn't calculate them, so one may still be lower. The nearest is in space group Fm-3m, and is estimated to lie about 30 meV per atom higher.", "The relaxed crystal is itself among the listed phases, one from Alexandria.", "No lower state came from starting with parallel or opposed spins."]}, "run_times": {"relaxation_and_ground_state": ["The learned potential PET-MAD, first guess at the structure, which DFT may not use (4 atoms): 10 s on 4 vCPUs (AMD EPYC).", "r²SCAN single point, 10 runs: from 6 s (4 atoms, 294 k-points, light settings) to 17 s (8 atoms, 196 k-points, spin-polarised, light settings) on 4 vCPUs, summing to 1.8 min.", "r²SCAN relaxation (4 atoms, 294 k-points, 4 steps): 13 s on 4 vCPUs (AMD EPYC).", "r²SCAN relaxation (4 atoms, 1,620 k-points, 5 steps): 14 s on 16 vCPUs (AMD EPYC).", "r²SCAN single point with band energies (4 atoms, 384 k-points, bands at 164 k-points): 9 s on 4 vCPUs (AMD EPYC).", "Together these used 13 vCPU-minutes."]}}